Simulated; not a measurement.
{"formula": "NbFe3", "space_group": "Fm-3m", "property": "magnetic ground state among collinear orders", "method": {"name": "r²SCAN", "program": "dft", "known_error": "On metals of V to Ni other than oxides and halides in our tests, it told rightly whether a magnet has a net moment or is an antiferromagnet in 82 of 96, made strong magnets' net moments 14% too large on average, and gave moments to 13 of 22 that have no magnetic order. Its competing phases and elements may have used any of our builds. Put on one zero, their energies agreed within 0.13 meV per atom in nine of ten, but about one magnetic run in fifty ended in another state."}, "notes": ["The moments are spins alone, and a site's is that within a sphere whose radius is about 0.4 of its atom's shortest bond.", "A label such as Fe1 counts that element's sites, in the structure's order.", "The polarisation is averaged over about 0.1 eV.", "Moments that are too large can reverse the polarisation's sign, as they do in iron.", "r²SCAN puts the magnetic metals Cr, Fe and Co too low in energy beside many of their compounds, so one that has been made can seem unstable, most of all where that element is among its competing phases.", "In our tests r²SCAN made most magnetic metals' net moments too large, a few by over half. A weak moment can be several times too large, and even a large one may not be real."], "caution": "Some of these results are doubtful; see the notes after them.", "structure": {"cell": {"a": 5.936}, "sites": [["Nb", "4a", 0, 0, 0], ["Fe", "4b", 0.5, 0.5, 0.5], ["Fe", "8c", 0.25, 0.25, 0.25]], "relaxed_in": "r²SCAN", "starting_structure": "a calculated one from the Open Quantum Materials Database"}, "values": {"magnetic_order": "ferrimagnetic", "kind_of_order_is_decided_in_this_method": true, "net_moment_μB_per_formula_unit": 5.94, "magnetisation_T": 1.32, "site_moments_μB": {"Nb": -0.65, "Fe1": 2.84, "Fe2": 2.23}, "spin_polarisation_at_fermi_level_percent": 28, "list_of_orders": [{"order": "parallel spins on Fe1 and Fe2 with Nb opposed", "energy_meV_per_magnetic_atom": 0}, {"order": "spins opposed in 1/4 of the Fe1–Fe2 pairs at 2.57 Å and 1/3 of the Fe2–Fe2 pairs at 2.97 Å", "energy_meV_per_magnetic_atom": 124}, {"order": "spins opposed in 1/4 of the Fe1–Fe2 pairs at 2.57 Å and half of the Fe2–Fe2 pairs at 2.97 Å", "energy_meV_per_magnetic_atom": 157}]}, "ground_state": {"method": "r²SCAN", "program": "dft", "energy_above_hull_meV_per_atom": 53}, "notes_on_the_results": {"notes": ["By their coarse meshes of k-points, the list's energies can be several meV off.", "This is the lowest state found from 15 collinear starts. The list's distances and energies, per Fe, are from rougher runs with fewer k-points, on the structure relaxed from parallel spins. With the two compared states relaxed and with the full k-points, the best other state of short period whose large spins aren't parallel (spins opposed in 1/4 of the Fe1–Fe2 pairs at 2.57 Å and half of Fe2–Fe2 at 2.97 Å) lies 152 meV per Fe higher. An order that turns over less often, as with two layers up and two down, or unevenly, as with one spin in four, lies closer to parallel spins, at +110 meV per Fe with the full k-points, but isn't counted as the best other state. The list leaves out further states, from +262 up."]}}